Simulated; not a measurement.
{"formula": "Cs2RbK2CuSb2", "space_group": "R-3m", "property": "refractive index and optical absorption", "method": {"name": "r²SCAN+rVV10 by independent particles, moved to HSE06's gap, without excitons, local fields, phonons or spin–orbit coupling", "program": "dft", "known_error": "In our tests on 54 crystals with direct gaps over 1.2 eV, it missed the refractive index measured below the gap by 3% on average, while Abbe numbers were about a quarter too high, and absorption near the edge was often only half the measured."}, "notes": ["If p, d or f levels of Sb form a band edge, spin–orbit coupling mixes them, which can brighten a weak or forbidden transition, though not one that parity forbids.", "The onsets share the error of HSE06's gap. In our tests on 80 compounds of Cu or Ag, HSE06 missed the measured gap by 0.35 eV on average, and was usually too narrow.", "The remaining notes are on the crystal's structure and ground state.", "The gap in r²SCAN+rVV10 is typically 20 to 30% too narrow, by our tests.", "With spin–orbit coupling a gap in r²SCAN+rVV10 is usually too narrow, so it needn't be nearer the real one than the gap without."], "caution": "Some of these results are doubtful; see the notes after them.", "values": {"refractive_index_at_long_wavelengths": 2.53, "electronic_permittivity": 6.39, "refractive_index_at_589_nm": 3.31, "refractive_index_at_589_nm_by_polarisation": {"across c": 3.04, "along c": 3.78}, "birefringence_at_long_wavelengths": 0.28, "birefringence_at_589_nm": 0.743, "abbe_number": null, "onset_of_direct_absorption_at_1_per_μm_eV": 2.11, "onset_above_band_gap_eV": 0.34, "onset_of_direct_absorption_at_10_per_μm_eV": 2.35, "direct_absorption_at_589_nm_per_μm": 0.92, "efficiency_of_an_ideal_solar_cell_0.5_μm_thick_by_direct_absorption_percent": 16.9}, "structure": {"cell": {"a": 6.138, "c": 28.105}, "sites": [["Cs", "6c", 0, 0, 0.142], ["Rb", "3a", 0, 0, 0], ["K", "6c", 0, 0, 0.2856], ["Cu", "3b", 0, 0, 0.5], ["Sb", "6c", 0, 0, 0.4112]], "relaxed_in": "r²SCAN+rVV10", "starting_structure": "a calculated one from the Open Quantum Materials Database"}, "ground_state": {"method": "r²SCAN+rVV10", "program": "dft", "energy_above_hull_meV_per_atom": 7, "magnetic_order": "none"}, "notes_on_the_results": {"notes": ["Every transition is moved up by 0.23 eV, which makes the least direct gap 1.98 eV, as in HSE06. The band gap in HSE06 is 1.77 eV, and without phonons nothing is absorbed between the two.", "The transition across r²SCAN+rVV10's least direct gap, at Γ, is forbidden or nearly so: its Kane energy 2|p|²/m is under 0.01 eV. The first transition at that point whose mean Kane energy is 1 eV or more lies 0.38 eV higher.", "The polarisations' onsets lie close together: their spread, from where one reaches 1 per μm to where all do, is 0.01 eV.", "Up to 9 eV, the mean ε₂, smoothed by 0.1 eV, has a peak of 10 at 4.0 eV.", "Light of 589 nm lies above the direct gap, so the index there is the real part of a complex one, which we haven't tested and which can change fast with the wavelength. The mean index rises by 0.8784 from 656 to 486 nm, for an Abbe number of 2.6, which doesn't count, since the crystal absorbs at or near those wavelengths.", "Sunlight (AM1.5G) offers 20.6 mA/cm² above the band gap of 1.77 eV, of which a film 500 nm thick on a mirror, with no reflection at its front, absorbs 12.6 by direct transitions. With only the radiative loss of a perfect absorber with that gap, a film's efficiency would be 16.9%.", "Spin–orbit coupling, which is left out, narrows the least direct gap by 0.15 eV, and may move the onsets by as much."]}, "run_times": {"this_property": ["HSE06 single point with band energies (8 atoms, 32 k-points, bands at 2 k-points): 27 s on 16 vCPUs (Intel Xeon).", "r²SCAN+rVV10 single point with independent-particle optics (8 atoms, 64 k-points, 99 bands, k·p interpolation between the k-points): 64 s on 4 vCPUs (Intel Xeon).", "r²SCAN+rVV10 single point with independent-particle optics (8 atoms, 64 k-points, 1 k-point for the optics, 18 empty bands): 30 s on 4 vCPUs (Intel Xeon).", "Together these used 13 vCPU-minutes."]}}